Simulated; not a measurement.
{"step": "Ir(EtCp)(CO)2* + O* → Ir(CO)2* + cyclo[C(CH2CH3)(O)CHCHCHCH]*", "abbreviations": {"EtCp": "ethylcyclopentadienyl, C7H9"}, "face": "Ir(111)", "about": "Part of a network of reactions for the thermal atomic layer deposition of Ir on itself. The slab was cut from the crystal at rev-vdW-DF2's lattice (a = 3.859 Å), and is 11.1 Å thick, with its lowest 67% of atoms held. In rev-vdW-DF2's tests of this slab with Cl, CO and an adatom, a finer k-mesh than the energies' moved an energy of adsorption by up to 0.02 eV (1.0%), a wider cell (where the site was the same) by 0.05 eV (2.3%), and more held layers by 0.06 eV (2.9%), where the percentages are of those energies' mean size.", "method": "Plane-wave PAW DFT in our DFT code. rev-vdW-DF2 made the structures and vibrations, from starts that learned potentials proposed, and r²SCAN+rVV10, optB88-vdW and RPBE are single points on those structures. optB88-vdW is close kin to rev-vdW-DF2, so their agreement shows little, and RPBE has no dispersion, so it binds large fragments too weakly. A star marks what is adsorbed. Each fragment is alone in its cell on a clean face, where a film that grows is crowded and rough. Energies are electronic, with no zero-point energy unless they say so. The slab is Ir150, with its lowest 100 atoms held, in a cell of 1.61 nm² by 30 Å, with a dipole correction. Its k-mesh is 2×2 shifted for structures and 3×3 shifted for energies, which are extrapolated from a Gaussian smearing of 0.2 eV. Each energy had a search for lower electronic states. rev-vdW-DF2's also tested for a magnet, and the other methods have spin only where it found one. Wavenumbers are with the slab held still, so by the reduced mass the stretch of a bond to one of its atoms is too low, by up to about half where that atom is much the lighter. Reactants and products are each at their lowest found, and apart, from runs that aren't among those timed here. For a metal complex that any cycle doses, a whole silane, H2, O2, O3 and N2O, that is only among the forms in which it lands from the gas. Atoms count as bonded within 1.22 times the sum of their covalent radii plus 0.1 Å, and hollows of different stacking aren't told apart.", "search": "The learned potential PET-MAD began 64 scans, and refined the lowest. Another learned potential climbed from 32 copies of the lowest tops. DFT tried 2 of the lowest paths, and a lower one may exist. Moves between sites and conformers are taken to be faster than the step. One calculator jumped between all these structures, which is the likely cause of any warning on its trajectory's energy.", "known_errors": ["Against 15 barriers of small molecules on Ru, Rh, Ir and NiAl, derived from measurements (three are those of functionals that match molecular beams, one of them RPBE), the mean absolute error was 0.41 eV (46% of the mean size) in rev-vdW-DF2, 0.50 (55%) in r²SCAN+rVV10, 0.35 (39%) in optB88-vdW and 0.16 (18%) in RPBE. On average rev-vdW-DF2 put the 7 from the gas 0.56 eV (77%) too low, the 5 splittings on the surface 0.29 eV (31%) too low and the 3 recombinations 0.28 eV (22%) too high. In rev-vdW-DF2, 29 differences between them of over 0.2 eV (0.87 on average) were 58% off, and 86% had the right sign. So rev-vdW-DF2 missed our pass mark (0.2 eV and 25%, with differences under 50% off and 85% right in sign). RPBE met it. Trends between faces are barely tested. No measured case had a halogen, a precursor or a large ligand, or was on Mo or a silicide.", "In all 26 whole reactions that were checked against tabulated enthalpies (of metal halides, carbonyls and RuO₄), all four methods put the way from the gaseous precursor to the film too far uphill, by a mean 1.6 to 1.9 eV a molecule (47% to 57% of the mean size). Their spread doesn't show this error, and how it's shared among the steps is unknown.", "A random 162 steps were searched again on PET-MAD alone, about three times as hard and from another seed. In rev-vdW-DF2 its top was over 0.1 eV lower (about 14% of a typical barrier) in 24, and that much higher in 11. Only 10 of the lower ones were converged saddles that lead to the products, and those were at most 0.5 eV lower.", "As a test of the program alone, VASP made r²SCAN+rVV10 single points on the same structures for 1099 steps of smaller fragments without spin. Its barriers differed from our DFT code's by a mean 0.004 eV (0.6% of their mean size), and by at most 0.03."], "outcome": "The top is a saddle that was converged on DFT's forces, with a negative curvature along its mode. DFT relaxations from its two sides gave the structures before and after it. Those could stop at 0.05 eV/Å, so either may be a shelf and no true minimum. It's the highest point of a path of several stages, not all of which DFT followed.", "top_above_the_reactants_eV": {"rev-vdW-DF2": 1.5, "r²SCAN+rVV10": 1.51, "optB88-vdW": 1.57, "RPBE": 1.48, "range": "0.09 eV, 6% of their mean size (0.07 eV without RPBE)"}, "reaction_energy_eV": {"rev-vdW-DF2": 0.21, "r²SCAN+rVV10": 0.27, "optB88-vdW": 0.18, "RPBE": -0.29, "range": "0.56 eV, 236% of their mean size (0.09 eV without RPBE)", "signs": "differ, but only by RPBE's"}, "rates": {"about": "By transition-state theory, at kT/h over the highest in free energy of the top and the two sides, with no tunnelling, diffusion or count of equivalent paths. Where two fragments meet, a constant is per site, and is to be multiplied by both coverages. The adsorbate's atoms vibrate harmonically on a rigid slab, with imaginary modes and those under 50 cm⁻¹ raised to that, which understates the entropy of what is loosely bound.", "°C": [200, 300, 400], "forward": {"rev-vdW-DF2_zero_point_change_to_the_top_eV": -0.04, "rev-vdW-DF2_prefactor_over_the_top_at_300_°C_per_s": "1.3e+13", "log10_rate_constant_per_s": {"rev-vdW-DF2": [-2.6, 0.2, 2.1], "r²SCAN+rVV10": [-2.6, 0.1, 2.1], "optB88-vdW": [-3.2, -0.4, 1.7], "RPBE": [-2.3, 0.5, 2.4], "range": [0.9, 0.9, 0.7], "range_without_RPBE": [0.6, 0.6, 0.4]}}, "backward": {"rev-vdW-DF2_zero_point_change_to_the_top_eV": -0.1, "rev-vdW-DF2_prefactor_over_the_top_at_300_°C_per_s": "2.7e+12", "log10_rate_constant_per_s": {"rev-vdW-DF2": [-0.4, 1.9, 3.5], "r²SCAN+rVV10": [0.3, 2.5, 4.0], "optB88-vdW": [-1.3, 1.1, 2.8], "RPBE": [-5.4, -2.2, 0.0], "range": [5.7, 4.7, 4.0], "range_without_RPBE": [1.6, 1.4, 1.2]}}}, "in_rev-vdW-DF2": {"apart": {"Ir(EtCp)(CO)2*": "Ir to 3 Ir; C to 1 Ir (×5)", "O*": "O to 3 Ir", "Ir(CO)2*": "Ir to 3 Ir", "cyclo[C(CH2CH3)(O)CHCHCHCH]*": "O to 1 Ir; C to 1 Ir (×4)"}, "along_the_path": {"before": {"eV_against_the_top_on_the_structures_mesh": -0.31, "parting_Ir1–C12_Å": 2.4, "forming_C9–O22_Å": 2.46, "bonded": "Ir to 3 Ir; C to 1 Ir (×4); O to 3 Ir"}, "top": {"eV_against_the_top_on_the_structures_mesh": 0.0, "parting_Ir1–C12_Å": 2.38, "forming_C9–O22_Å": 1.99, "bonded": "Ir to 3 Ir; C to 1 Ir (×5); O to 3 Ir"}, "after": {"eV_against_the_top_on_the_structures_mesh": -0.85, "parting_Ir1–C12_Å": 2.67, "forming_C9–O22_Å": 1.41, "bonded": "Ir to 3 Ir; C to 1 Ir (×5); O to 1 Ir"}}, "at_the_top": {"bonds_to_the_slab_Å": {"Ir1–Ir(s)": [2.52, 2.71, 2.84], "C10–Ir(s)": [2.16], "C12–Ir(s)": [2.14], "C14–Ir(s)": [2.15], "C16–Ir(s)": [2.26], "C20–Ir(s)": [2.02], "O22–Ir(s)": [2.02, 2.09, 2.14]}, "own_bonds_Å": {"C2–C6": 1.53, "C6–C9": 1.49, "C9–C10": 1.47, "Ir1–C12": 2.38, "C10–C12": 1.52, "Ir1–H13": 1.92, "C12–H13": 1.18, "C12–C14": 1.5, "C9–C16": 1.46, "C14–C16": 1.44, "Ir1–C18": 1.85, "C18–O19": 1.16, "Ir1–C20": 2.02, "C20–O21": 1.18}, "bader_charge_e": -0.83, "bader_charges_e": {"Ir1": 0.34, "C2": 0.03, "C6": 0.07, "C9": 0.1, "C10": -0.08, "C12": -0.15, "C14": -0.07, "C16": -0.09, "C18": 0.92, "O19": -1.1, "C20": 0.83, "O21": -1.09, "O22": -0.81}, "work_function_eV": {"clean": 5.75, "with_it": 5.05}, "d_band_centre_of_the_bonded_atoms_when_clean_eV": -2.13, "largest_move_of_a_slab_atom_Å": 0.27, "wavenumbers_cm-1": "256i 40 52 54 71 74 83 84 125 137 187 198 233 239 274 291 344 377 394 422 429 452 454 471 476 522 527 569 586 646 732 757 816 846 865 896 914 933 961 1016 1025 1044 1101 1128 1188 1211 1231 1265 1304 1324 1354 1368 1397 1447 1448 1780 1974 2120 2874 2956 2964 3023 3031 3035 3063 3110", "structure_Å": "Ir1 0.00 0.00 2.17; C2 0.98 6.83 4.00; H3 1.40 7.29 4.91; H4 -0.11 6.90 4.06; H5 1.31 7.43 3.14; C6 1.47 5.39 3.88; H7 2.57 5.35 3.83; H8 1.19 4.82 4.79; C9 0.92 4.61 2.73; C10 1.53 3.36 2.24; H11 2.46 3.02 2.72; C12 0.39 2.35 2.13; H13 0.47 1.63 3.06; C14 -0.86 3.18 2.20; H15 -1.79 2.75 2.56; C16 -0.50 4.56 2.41; H17 -1.20 5.30 2.81; C18 -0.76 -1.07 3.48; O19 -1.25 -1.76 4.27; C20 1.86 -0.78 2.18; O21 2.59 -1.10 3.06; O22 1.73 5.75 1.32; Ir(s) -1.00 -0.77 -0.01; Ir(s) 1.87 -0.72 0.16; Ir(s) 0.44 1.69 0.10; Ir(s) 1.88 3.94 0.19; Ir(s) -0.97 4.08 0.26; Ir(s) 0.39 6.48 0.01; Ir(s) 3.24 6.44 0.04"}}, "notes": ["Whatever has over nine atoms other than H is in a wider cell than the rest. Each energy is taken against its own cell's clean slab."], "doubts": ["Some of these results are doubtful; see the notes after them."], "notes_on_the_results": {"doubts": ["Ir(EtCp)(CO)2* has a ring that lies on the slab, and holds its Ir by only one carbon, so it's well on the way to splitting."]}, "run_times": ["a search for a fragment's poses with the learned potential PET-MAD (171 atoms): 3,372 s on 16 vCPUs (AMD EPYC).", "a search for a step's saddles with the learned potential PET-MAD (172 atoms): 7,369 s on 16 vCPUs (Intel Xeon).", "rev-vdW-DF2 search for a saddle and its ends in our DFT code, with the learned potential PET-MAD choosing the steps (172 atoms): 7,604 s on 16 vCPUs (AMD EPYC).", "rev-vdW-DF2 relaxation of a slab in our DFT code (150 atoms): 177 s on 16 vCPUs (AMD EPYC).", "a run of our DFT code that needed more memory, 2 runs (150 to 172 atoms): 259 to 260 s each on 16 vCPUs (AMD EPYC).", "rev-vdW-DF2 single point on a slab in our DFT code, with a search for lower electronic states, 2 runs (150 to 172 atoms): 745 to 962 s each on 32 vCPUs (AMD EPYC).", "r²SCAN+rVV10 single point on a slab in our DFT code, with a search for lower electronic states, 2 runs (150 to 172 atoms): 475 to 679 s each on 16 vCPUs (AMD EPYC).", "optB88-vdW single point on a slab in our DFT code, with a search for lower electronic states, 2 runs (150 to 172 atoms): 189 to 377 s each on 16 vCPUs (AMD EPYC).", "RPBE single point on a slab in our DFT code, with a search for lower electronic states, 2 runs (150 to 172 atoms): 123 to 274 s each on 16 vCPUs (AMD EPYC).", "rev-vdW-DF2 single point on a slab in our DFT code, with a search for lower electronic states (150 atoms): 111 s on 16 vCPUs (AMD EPYC).", "searches for saddles and their ends with a learned potential, and not DFT (172 atoms): 29 s on one shared H100.", "rev-vdW-DF2 force constants of an adsorbate by finite differences in our DFT code, 4 runs (172 atoms): 2,037 to 3,158 s each on 16 vCPUs (AMD EPYC)."]}